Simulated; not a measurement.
{"formula": "Cu2GaBS4", "space_group": "I-4", "property": "point defect", "of": {"defect": "Si on Ga's site"}, "method": {"name": "HSE06 supercell at one k-point, with the atoms held where r²SCAN left them after a search in PBEsol, and corrected for its size", "program": "VASP 6.6.1, with our DFT code for the band gap and the permittivities, and pydefect 0.10.1 for the correction", "known_error": "Twenty donors' levels were 0.13 eV from measured ones on average, but the eight deeper than 0.1 eV were 0.3 off and the worst 1.2."}, "notes": ["Charges from +1 to −3 were calculated, in a supercell of 48 atoms whose images lie 9.5 Å apart. There, at one mean-value k-point, away from Γ, VASP relaxed 20 defect structures with PBEsol, and then, with r²SCAN, the best at each charge that the defect held. A relaxation stops, often at its first step in the second functional, once it is predicted to gain under 4 meV more in the first or 8 meV in the second, and that gain is counted. One that runs out of steps may have up to 50 meV left. The size correction (after Kumagai and Oba) uses a static permittivity of 9.4 to 9.7 by axis.", "Only the nearest neighbours are listed, so longer bonds may be left out.", "The remaining notes are on the crystal's structure and ground state.", "r²SCAN puts Cu's and Ag's filled d levels too high, so such a compound's gap is typically 0.6 to 1.1 eV too narrow, and can close."], "caution": "Some of these results are doubtful; see the notes after them.", "structure": {"cell": {"a": 5.138, "c": 9.851}, "sites": [["Cu", "2a", 0, 0, 0], ["Cu", "2c", 0, 0.5, 0.25], ["Ga", "2b", 0, 0, 0.5], ["B", "2d", 0, 0.5, 0.75], ["S", "8g", 0.2185, 0.2778, 0.8627]], "relaxed_in": "r²SCAN", "starting_structure": "a calculated one from the Open Quantum Materials Database"}, "values": {"host_band_gap_eV": 3.08, "stable_charges": [1, -1, -3], "transition_levels": [{"charges": "+1/-1", "above_valence_band_eV": 2.16, "below_conduction_band_eV": 0.92}, {"charges": "-1/-3", "above_valence_band_eV": 2.93, "below_conduction_band_eV": 0.15}]}, "ground_state": {"method": "r²SCAN", "program": "our DFT code", "energy_above_hull_meV_per_atom": 9, "magnetic_order": "none"}, "notes_on_the_results": {"notes": ["VASP then ran HSE06 on five of the defect's structures and on the perfect cell, with the atoms held. Those are the states that were stable in r²SCAN or might become so, and the hybrid hasn't tested any other charge. The valence-band top is the perfect cell's highest level, moved by r²SCAN's step from its k-point to the true top, and the gap of 3.1 eV is HSE06's by our DFT code.", "As the Fermi level rises through the gap, the defect's charge goes from +1 to −1, then −3. (+1/−1) lies 2.16 eV above the valence-band top and 0.92 eV below the conduction-band bottom. It takes more than one electron at once (negative U), and there the charge 0 lies 0.13 eV higher. (−1/−3) lies 2.93 eV above the valence-band top and 0.15 eV below the conduction-band bottom. It takes more than one electron at once (negative U), and there the charge −2 lies 0.20 eV higher.", "Counting from the valence-band top, the study from r²SCAN's energies, in the same gap, has (+1/−1) at 2.13 eV; (−1/−3) at 2.89 eV.", "At a charge of +1, it has 4 S at 2.18 Å, where Ga had 4 S at 2.29 Å. At a charge of −1, it has 3 S at 2.26 to 2.30 Å and 2 Cu at 2.39 to 2.56 Å, where Ga had 4 S at 2.29 Å (of which 1 S is now 3.42 Å away), and lies 1.3 Å off the site. At a charge of −3, it has 3 S at 2.19 to 2.46 Å and 1 Cu at 2.28 Å, where Ga had 4 S at 2.29 Å (of which 1 S is now 3.64 Å away), and lies 1.6 Å off the site, and one Ga atom has moved 1.4 Å towards the defect's site.", "At a charge of −3 at least one starting structure didn't settle, or rearranged the whole cell, and is left out. That near the conduction-band bottom, and at so high a charge, (−1/−3) may not lie in the gap at all, given the error of the correction for the cell's size.", "HSE06 often makes so wide a gap too narrow, by a few tenths of an eV or, in the widest, by over 2 eV, so levels may lie further from one edge or both than is given, and one just inside the true gap may be missed."]}, "run_times": {"this_property": ["Our DFT code, r²SCAN single point (8 atoms, 75 k-points): 9 s on 4 vCPUs (AMD EPYC).", "Our DFT code, HSE06 single point with band energies (8 atoms, 75 k-points, bands at 5 k-points): 46 s on 16 vCPUs (AMD EPYC).", "Our DFT code, r²SCAN single point with band energies (8 atoms, 128 k-points, bands at 4 k-points): 9 s on 4 vCPUs (AMD EPYC).", "Our DFT code, r²SCAN DFPT Γ-point phonons, permittivity and Born charges with their ground state (8 atoms, 128 k-points, further k-points of its own for the field's response): 21 s on 16 vCPUs (AMD EPYC).", "pydefect, finite-size charge corrections, 25 runs: 2 to 3 s each on 4 vCPUs (AMD EPYC), summing to 63 s.", "Its runs, timed or not, include those on the perfect crystal, and the semilocal search for the defect's structures."]}}